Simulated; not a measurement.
{"material": "amorphous SiO₂/largely crystalline HfO₂ with an oxide layer of 75% Po and 25% Dy", "family": "dipole layers between amorphous silica and largely crystalline hafnia", "design": {"dopant": "Dy", "codopant": "Po", "share": 75}, "added_cations_1e14_per_cm2": {"Dy": 1.81, "Po": 5.44}, "method": "Learned potentials made this structure. NEP89 quenched the two films, and PET-MAD relaxed them, and then, with every mass set to 25 u, melted the middle of the stack at 5000 K, held it at 3200 K for 4.5 ps, cooled it to 1400 K in 9 ps and then to 100 K, and relaxed it. r²SCAN in our DFT code at 500 eV (PAW, Γ point, dipole correction) then relaxed it for up to 12 steps, towards 0.12 eV/Å. Atoms tagged 0 stayed where the potentials put them, and those tagged 2 moved as one body. The undoped stacks' and crystalline oxides' values were calculated beforehand in our DFT code, with the same PAW files. A threshold shift is the vacuum step of a blank, which is the same stack with a layer of HfO₂, less this stack's. The learned potential is poor for open 4f shells, so it melted Y in place of Dy, and only the DFT relaxation tells the two apart. There Dy is trivalent, with its 4f electrons held in the core, so their levels are left out of the gap.", "check_against_measurements": "This method missed its check: for six elements, differences between mean shifts were 0.32 V off, where 0.25 was allowed and predicting no change gives 0.44. That supports a large change's direction, and not its size. The other quantities are unchecked. Measured with Dy alone, in other stacks: about −0.25 V from a 1 nm cap, of which an unknown share reached the interface (Van Elshocht et al., Journal of Vacuum Science and Technology B 27, 209, 2009). No measured shift was compared for Po.", "limits": "There is no silicon channel, gate metal or fixed charge, and the layer was put at the interface by hand. The potentials have no explicit long-range electrostatics. PET-MAD's energies favour large dipoles more than r²SCAN's do, so it probably exaggerates differences between layers. The slab's free faces can set its gap. The melt's height is fixed by an assumed volume for each oxide, which the added thickness mostly repeats.", "note": "This is one small glass. Its step scatters from glass to glass by 0.6 to 1.2 V, depending on the layer, so only the mean of many is a prediction. A state's shares are as our DFT code divides it among the atoms, and another division would give other shares.", "caution": "Some of these results are doubtful; see the notes after them.", "zero_of_the_shifts": "The blank only adds HfO₂ to HfO₂, which should shift nothing, yet its vacuum step lies 0.26 ± 0.05 V from that of the stack with no layer, for an unknown cause. So the zero of these shifts is unsure by about that much, and those from the blank were mostly more negative than the measured ones.", "threshold_shift_of_all_cells_V": {"mean": -0.756, "standard_error": 0.068, "cells": 127, "mean_from_the_stack_with_no_layer": -0.495}, "r2SCAN": {"vacuum_step_hafnia_less_silica_eV": -0.432, "slab_gap_eV": 3.507, "highest_filled_state_shares": {"Si": 0.0, "O": 0.96, "Hf": 0.04, "Po": 0.0, "Dy": 0.0}, "lowest_empty_state_shares": {"Si": 0.01, "O": 0.51, "Hf": 0.03, "Po": 0.44, "Dy": 0.01}, "threshold_shift_V": -1.589, "largest_force_left_eV_per_angstrom": 0.145, "dopants": {"Dy": {"effective_coordination_number": 5.7, "oxygen_bond_angstrom": 2.285, "share_of_its_oxygens_on_Si": 0.17, "share_of_its_oxygens_on_Hf": 0.83}, "Po": {"effective_coordination_number": 3.77, "oxygen_bond_angstrom": 2.081, "share_of_its_oxygens_on_Si": 0.22, "share_of_its_oxygens_on_Hf": 0.7}}, "Si_O_Si_bridges": 44, "oxygens_on_one_Si": 8, "O_O_bonds": 0}, "structure_from_the_learned_potentials": {"cell_angstrom": [10.5, 10.5, 29.0], "elements": "Si O O Si O O Si O O O O O O O O O O O Si Si O Si O O O O Si Si O O Si O O Si Si O Si O Si Si O O O O Si Si O O O O O O O Si Si O O O Si Si Si O O Si O O O Si O O O Si O Hf Hf O Hf O O O Hf O O Hf O O O O O O Hf Hf Hf O O O O Hf O Hf Hf O O Hf Hf O O Hf O Hf Hf O Hf O Hf O Hf O O O O O Hf O O Hf O O O Hf O O O O O O O O O O O Hf O Hf O O Po O O O Po O Po Po Dy O O O O O O O Po O Dy Po O", "tags": "11011001011100100110111101100100010001010000011110010010001101101000101011122212211221222112121122221112122112222112111122112212112121122122111211111111111111111111111", "positions_angstrom": [[5.231, 9.55, 10.872], [3.434, 6.506, 9.679], [6.627, 9.704, 5.174], [9.563, 0.174, 13.608], [9.2, 5.118, 14.638], [6.718, 4.893, 7.368], [4.509, 2.993, 8.081], [5.882, 2.924, 8.915], [7.6, 8.615, 7.466], [10.135, 9.332, 14.368], [2.875, 2.384, 18.237], [6.445, 8.949, 9.995], [5.556, 5.339, 5.031], [1.045, 4.351, 5.691], [4.153, 9.987, 9.727], [8.348, 3.036, 8.031], [1.243, 9.675, 5.305], [7.572, 4.486, 10.032], [2.701, 5.708, 10.91], [0.204, 8.68, 6.081], [4.463, 8.408, 11.774], [6.568, 0.29, 13.349], [2.146, 9.605, 12.056], [8.283, 3.478, 12.413], [4.457, 6.346, 7.15], [8.094, 10.365, 13.012], [2.955, 8.278, 12.465], [7.862, 9.688, 6.251], [9.864, 2.401, 5.994], [1.529, 4.788, 10.24], [4.021, 10.445, 8.19], [7.293, 3.114, 5.583], [2.915, 6.08, 5.057], [0.414, 4.081, 9.261], [3.371, 5.82, 8.213], [4.822, 3.277, 6.501], [7.117, 3.914, 8.612], [8.932, 9.626, 9.453], [1.555, 5.878, 5.947], [8.781, 4.158, 11.084], [3.652, 4.265, 8.63], [3.831, 10.454, 5.07], [1.917, 5.953, 7.528], [3.85, 1.557, 8.28], [6.113, 4.17, 6.029], [1.295, 0.31, 11.396], [8.168, 7.103, 9.44], [0.149, 7.723, 10.003], [5.758, 0.213, 11.89], [1.891, 1.73, 5.923], [5.171, 9.845, 7.209], [9.961, 3.29, 10.329], [8.015, 0.734, 6.739], [0.844, 2.901, 6.428], [9.59, 6.49, 9.868], [9.223, 9.119, 5.573], [2.683, 10.059, 7.355], [0.941, 3.118, 8.041], [10.48, 9.176, 9.25], [7.716, 8.609, 9.083], [2.395, 0.167, 5.868], [10.041, 5.378, 8.755], [9.436, 5.684, 11.296], [8.362, 2.306, 6.56], [0.903, 10.315, 9.901], [4.749, 7.971, 5.151], [0.517, 7.113, 5.69], [4.431, 6.442, 5.536], [7.919, 0.072, 16.761], [0.293, 8.938, 7.688], [0.011, 0.56, 12.341], [5.069, 9.499, 5.61], [0.82, 6.841, 15.201], [6.527, 2.101, 19.89], [7.551, 7.456, 17.259], [3.728, 9.036, 22.15], [4.845, 7.288, 22.439], [6.21, 0.285, 23.911], [0.003, 7.269, 20.321], [3.726, 5.542, 22.15], [4.843, 0.287, 22.436], [5.79, 9.727, 14.334], [6.632, 1.709, 14.2], [7.509, 9.03, 23.54], [3.728, 2.039, 22.148], [7.488, 3.939, 20.064], [8.978, 5.534, 22.151], [6.254, 2.031, 21.953], [8.653, 0.281, 23.961], [4.588, 1.164, 16.196], [6.652, 1.543, 16.428], [2.26, 9.035, 23.543], [8.873, 4.074, 18.568], [3.404, 3.789, 23.963], [3.107, 8.292, 14.07], [8.087, 2.154, 18.401], [8.653, 3.779, 23.96], [4.843, 3.79, 22.436], [8.658, 7.283, 23.967], [7.505, 2.03, 23.537], [7.561, 3.852, 14.268], [5.013, 3.678, 20.386], [0.083, 1.333, 17.846], [2.257, 2.037, 23.539], [4.031, 0.33, 18.179], [0.961, 3.788, 23.912], [8.98, 9.03, 22.15], [0.977, 9.059, 19.729], [7.547, 0.314, 20.032], [10.097, 7.282, 22.442], [10.093, 3.782, 22.437], [1.008, 9.026, 21.959], [7.508, 5.532, 23.54], [10.294, 0.214, 20.276], [6.253, 9.187, 19.857], [3.409, 7.29, 23.969], [8.927, 0.146, 18.491], [10.43, 9.239, 18.02], [7.916, 8.643, 18.804], [5.979, 7.287, 16.095], [6.256, 9.029, 21.955], [6.216, 7.283, 23.913], [0.411, 5.078, 16.081], [3.659, 2.319, 13.757], [6.211, 3.786, 23.911], [2.257, 5.538, 23.542], [2.39, 10.445, 19.343], [1.004, 2.031, 21.955], [7.497, 5.747, 18.297], [0.295, 1.958, 15.965], [6.256, 5.533, 21.954], [7.509, 7.578, 13.38], [1.006, 5.531, 21.957], [10.333, 3.754, 19.965], [2.163, 1.676, 11.313], [3.404, 0.289, 23.961], [8.977, 2.03, 22.147], [4.993, 0.368, 20.263], [0.966, 7.282, 23.918], [0.962, 0.287, 23.912], [1.347, 3.512, 15.175], [5.988, 5.354, 19.79], [5.418, 7.276, 20.26], [10.094, 0.282, 22.437], [4.658, 5.143, 18.274], [8.927, 7.509, 15.913], [3.801, 3.797, 17.096], [2.253, 6.907, 11.923], [2.007, 7.629, 18.636], [1.51, 0.504, 15.316], [5.681, 7.207, 14.115], [6.183, 5.171, 14.033], [2.245, 3.184, 12.781], [9.489, 7.186, 13.965], [1.208, 1.894, 19.662], [9.462, 1.475, 14.592], [2.103, 4.952, 17.306], [7.101, 3.414, 16.151], [5.502, 1.939, 18.158], [5.371, 9.405, 18.125], [3.162, 9.61, 16.604], [3.503, 4.617, 11.83], [1.284, 5.874, 19.399], [9.735, 3.57, 16.758], [1.097, 8.826, 16.213], [3.576, 0.05, 14.776], [10.261, 5.732, 18.007]]}, "structure_after_r2SCAN": {"cell_angstrom": [10.5, 10.5, 29.0], "elements": "Si O O Si O O Si O O O O O O O O O O O Si Si O Si O O O O Si Si O O Si O O Si Si O Si O Si Si O O O O Si Si O O O O O O O Si Si O O O Si Si Si O O Si O O O Si O O O Si O Hf Hf O Hf O O O Hf O O Hf O O O O O O Hf Hf Hf O O O O Hf O Hf Hf O O Hf Hf O O Hf O Hf Hf O Hf O Hf O Hf O O O O O Hf O O Hf O O O Hf O O O O O O O O O O O Hf O Hf O O Po O O O Po O Po Po Dy O O O O O O O Po O Dy Po O", "tags": "11011001011100100110111101100100010001010000011110010010001101101000101011122212211221222112121122221112122112222112111122112212112121122122111211111111111111111111111", "positions_angstrom": [[5.224, 9.462, 10.828], [3.437, 6.506, 9.673], [6.627, 9.704, 5.174], [9.64, -0.015, 13.482], [9.28, 4.924, 14.478], [6.718, 4.893, 7.368], [4.509, 2.993, 8.081], [5.882, 2.929, 8.914], [7.6, 8.615, 7.466], [10.266, 9.136, 14.16], [3.067, 2.11, 18.022], [6.416, 8.834, 9.95], [5.556, 5.339, 5.031], [1.045, 4.351, 5.691], [4.15, 9.955, 9.711], [8.348, 3.036, 8.031], [1.243, 9.675, 5.305], [7.584, 4.476, 10.028], [2.739, 5.671, 10.905], [0.204, 8.68, 6.081], [4.45, 8.329, 11.729], [6.673, 0.075, 13.246], [2.179, 9.56, 11.964], [8.312, 3.317, 12.321], [4.457, 6.346, 7.15], [8.183, 10.132, 12.87], [2.938, 8.226, 12.411], [7.862, 9.688, 6.251], [9.864, 2.401, 5.994], [1.565, 4.743, 10.25], [4.021, 10.445, 8.19], [7.293, 3.114, 5.583], [2.915, 6.08, 5.057], [0.446, 4.071, 9.263], [3.371, 5.82, 8.213], [4.822, 3.277, 6.501], [7.117, 3.914, 8.612], [8.925, 9.59, 9.468], [1.555, 5.878, 5.947], [8.8, 4.086, 11.047], [3.652, 4.265, 8.63], [3.831, 10.454, 5.07], [1.917, 5.953, 7.528], [3.85, 1.557, 8.28], [6.113, 4.17, 6.029], [1.345, 0.282, 11.322], [8.192, 7.063, 9.419], [0.149, 7.707, 10.014], [5.804, 0.109, 11.823], [1.891, 1.73, 5.923], [5.171, 9.845, 7.209], [9.988, 3.25, 10.289], [8.015, 0.734, 6.739], [0.844, 2.901, 6.428], [9.608, 6.461, 9.87], [9.223, 9.119, 5.573], [2.683, 10.059, 7.355], [0.941, 3.118, 8.041], [10.476, 9.155, 9.248], [7.723, 8.565, 9.076], [2.395, 0.167, 5.868], [10.078, 5.367, 8.754], [9.456, 5.62, 11.283], [8.362, 2.306, 6.56], [0.93, 10.298, 9.832], [4.749, 7.971, 5.151], [0.517, 7.113, 5.69], [4.431, 6.442, 5.536], [8.089, -0.284, 16.602], [0.293, 8.938, 7.688], [0.047, 0.513, 12.243], [5.069, 9.499, 5.61], [0.913, 6.629, 15.004], [6.767, 1.831, 19.716], [7.598, 7.306, 17.086], [3.941, 8.735, 21.946], [5.059, 6.987, 22.235], [6.424, -0.016, 23.707], [0.171, 6.966, 20.119], [3.94, 5.24, 21.947], [5.056, -0.014, 22.232], [5.885, 9.471, 14.166], [6.764, 1.467, 14.113], [7.722, 8.729, 23.336], [3.941, 1.738, 21.945], [7.7, 3.677, 19.831], [9.192, 5.233, 21.947], [6.468, 1.73, 21.749], [8.866, -0.02, 23.758], [4.833, 0.948, 16.056], [6.901, 1.29, 16.347], [2.474, 8.734, 23.34], [9.056, 3.846, 18.344], [3.617, 3.488, 23.759], [3.062, 8.264, 14.015], [8.293, 1.865, 18.157], [8.866, 3.478, 23.756], [5.056, 3.488, 22.233], [8.871, 6.982, 23.764], [7.719, 1.729, 23.333], [7.637, 3.663, 14.189], [5.24, 3.382, 20.181], [0.289, 1.056, 17.618], [2.471, 1.736, 23.335], [4.264, 0.044, 18.025], [1.175, 3.486, 23.709], [9.193, 8.729, 21.946], [1.233, 8.752, 19.518], [7.778, 0.047, 19.84], [10.31, 6.981, 22.238], [10.306, 3.481, 22.233], [1.222, 8.725, 21.756], [7.722, 5.23, 23.336], [10.512, -0.085, 20.056], [6.489, 8.912, 19.684], [3.623, 6.988, 23.766], [9.158, -0.174, 18.308], [10.722, 8.945, 17.792], [8.169, 8.368, 18.668], [6.035, 7.047, 15.898], [6.47, 8.728, 21.752], [6.429, 6.982, 23.709], [0.583, 4.886, 15.92], [3.82, 2.253, 13.685], [6.425, 3.484, 23.707], [2.471, 5.236, 23.339], [2.615, 10.181, 19.186], [1.218, 1.73, 21.751], [7.663, 5.548, 18.071], [0.452, 1.742, 15.778], [6.469, 5.231, 21.751], [7.562, 7.312, 13.206], [1.219, 5.23, 21.753], [10.521, 3.463, 19.727], [2.242, 1.618, 11.269], [3.617, -0.013, 23.757], [9.191, 1.729, 21.943], [5.214, 0.057, 20.066], [1.18, 6.981, 23.714], [1.176, -0.014, 23.708], [1.436, 3.321, 14.881], [6.184, 5.085, 19.577], [5.653, 6.999, 20.047], [10.307, -0.02, 22.234], [4.828, 4.87, 18.087], [8.982, 7.317, 15.75], [3.995, 3.531, 16.917], [2.222, 6.856, 11.903], [2.344, 7.278, 18.643], [1.683, 0.368, 15.009], [5.753, 6.973, 13.953], [6.246, 4.961, 13.938], [2.392, 3.114, 12.739], [9.534, 6.967, 13.836], [1.404, 1.596, 19.462], [9.514, 1.228, 14.534], [2.302, 4.657, 17.05], [7.229, 3.204, 16.063], [5.715, 1.641, 18.027], [5.628, 9.101, 17.909], [3.291, 9.494, 16.433], [3.596, 4.634, 11.815], [1.444, 5.575, 19.277], [9.905, 3.347, 16.535], [1.286, 8.665, 15.87], [3.765, -0.06, 14.629], [10.457, 5.479, 17.829]]}, "notes_on_the_results": {"known_limit": "Where our DFT code holds a lanthanide's 4f shell in the core, it uses pslibrary's PAW files with an added f projector. That projector was set by agreement with VASP, so a repeat in VASP isn't wholly independent. "}, "run_times": ["melt and quench of 2 cells with the learned potential PET-MAD, 64 runs (167 atoms): 2,096 to 4,806 s each on 4 vCPUs (AMD EPYC, Intel Xeon).", "r²SCAN relaxation in our DFT code, 128 runs (167 atoms): 538 to 2,374 s each on 16 vCPUs (AMD EPYC, Intel Xeon).", "HSE06 single point in our DFT code, 4 runs (167 atoms): 766 to 1,958 s each on 16 vCPUs (AMD EPYC, Intel Xeon)."]}